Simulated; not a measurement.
{"formula": "YAlO3", "space_group": "Pmc2_1", "property": "piezoelectric response", "method": {"name": "r²SCAN, from the Berry phases and stresses of strained cells, the Born charges and the vibrations at Γ, at 0 K", "program": "dft", "known_error": "In our tests of r²SCAN on three crystals like wurtzite, d₃₃ was 2 to 20% from the measured one, and a soft crystal's coefficients, or those whose electrons' and atoms' parts largely cancel, can be much further off."}, "notes": ["The coefficients are the independent ones of one domain, in Voigt's notation, with x along a and y in the plane of a and b. e is for a held strain, and d for a free crystal. Both change sign in the inverted crystal.", "The remaining notes are on the crystal's structure and ground state.", "The gap in r²SCAN is typically 20 to 30% too narrow, by our tests."], "caution": "The crystal's structure or ground state is in some doubt; see the notes after the results.", "values": {"largest_longitudinal_e_C_per_m2": 2.64, "largest_longitudinal_d_pC_per_N": 21.7, "largest_shear_d_pC_per_N": 31.5, "size_of_hydrostatic_d_pC_per_N": 19.5, "largest_longitudinal_g_mV_m_per_N": 104, "largest_thickness_coupling_k2_percent": 18.4, "largest_shear_thickness_coupling_k2_percent": 15.8, "largest_clamped_film_e31f_C_per_m2": 2.14, "largest_harvesting_figure_GPa": 27.4, "e_C_per_m2": {"e15": 0.42, "e24": 0.83, "e31": -0.16, "e32": 0.9, "e33": 2.64}, "d_pC_per_N": {"d15": 3.0, "d24": 9.5, "d31": -16.9, "d32": 14.6, "d33": 21.7}, "elastic_constants_GPa": {"C11": 388, "C12": 185, "C13": 170, "C22": 215, "C23": 40.5, "C33": 226, "C44": 87.6, "C55": 137, "C66": 120}}, "structure": {"cell": {"a": 3.47, "b": 5.696, "c": 5.535}, "sites": [["Y", "2a", 0, 0.1615, 0], ["Al", "2b", 0.5, 0.3126, 0.4565], ["O", "2a", 0, 0.2378, 0.4056], ["O", "2b", 0.5, 0.0852, 0.7089], ["O", "2b", 0.5, 0.4131, 0.1129]], "relaxed_in": "r²SCAN", "starting_structure": "a calculated one from the Alexandria database"}, "ground_state": {"method": "r²SCAN", "program": "dft", "energy_above_hull_meV_per_atom": 79, "magnetic_order": "none"}, "notes_on_the_results": {"notes": ["The longitudinal e is largest in size along c, at +2.64 C/m². Of that, +0.05 comes from the electrons with the atoms held, and +2.59 from the atoms' shifts.", "A plate's most nearly longitudinal thickness vibration has a coupling k² of up to 18.4%, with the plate's normal along c. Along it, the static permittivity with the cell held is 15.5, and the stiffness against stretching is 226 GPa. A shear thickness vibration's k² is up to 15.8%, with the normal along (x, y, z) = (0.57, 0.00, 0.82). Its motion is along (x, y, z) = (0.72, 0.00, −0.70), with an e of 1.26 C/m² in size and a stiffness at zero field of 64.8 GPa. The static permittivity along that normal is 14.7.", "In a film that its substrate holds in the plane, the transverse coefficient e₃₁,f, which is the charge on its faces for a stretch in the plane, is up to 2.14 C/m² in size, with the film's normal along c. With that normal, e₃₁,f is −2.14 C/m² for a stretch along (x, y, z) = (1.00, 0.00, 0.00), against +0.43 for one across that. Of the −2.14, +0.10 comes from the electrons with the atoms held, and −2.24 from the atoms' shifts. The harvesting figure e₃₁,f²/ε is up to 27.4 GPa, with the normal along c, where the film's relative permittivity is 19.0.", "In size, the largest longitudinal d is 21.7 pC/N, along c. The largest voltage coefficient g of a plate with electrodes on its faces, which is d over the free crystal's permittivity, both along its normal, is 104 mV m/N, along (x, y, z) = (0.00, 0.48, 0.88). The largest shear coefficient of any cut is 31.5 pC/N in size, with the field along c, and the shear in the plane normal to the field. The hydrostatic coefficient, which is the polarisation that an equal pressure on all sides gives, is 19.5 pC/N in size. For a field along the polar axis, in whichever sense gives the larger result, the least of the three principal strain coefficients is −16.9 pC/N.", "The remaining notes are on the crystal's structure and ground state.", "The crystal lies 79 meV per atom above another structure of this formula, one from the Materials Project in space group Pnma."]}, "run_times": {"this_property": ["r²SCAN DFPT Γ-point phonons, permittivity and Born charges with their ground state (10 atoms, 90 k-points, further k-points of its own for the field's response): 17 s on 16 vCPUs (Intel Xeon).", "r²SCAN single point with Berry-phase polarisation, 7 runs (10 atoms, 175 k-points): 14 to 19 s each on 4 vCPUs (Intel Xeon), summing to 1.8 min.", "Together these used 12 vCPU-minutes."]}}